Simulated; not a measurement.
{"formula": "KErS2", "space_group": "R-3m", "property": "relaxed structure and formation energy", "method": {"name": "r²SCAN+rVV10", "program": "our DFT code", "known_error": "On compounds with a large volume per atom in our tests, it missed measured formation enthalpies by 0.06 eV per atom and volumes by 1.7% on average. Its competing phases and elements may have used one too. Put on one zero, their energies agreed within 0.13 meV per atom in nine of ten, but about one magnetic run in fifty ended in another state."}, "notes": ["A learned potential took the relaxation's first steps, and DFT finished it. No distortion of lower symmetry was looked for, except any that an order of spins or orbitals brings, so the crystal may be unstable against one.", "The hull is built from a list of measured and predicted phases of these elements, in the same method. Most of those were relaxed by a learned potential and then loosely by DFT, which in a few left the potential's cell as it was.", "Our list of phases has no other structure of this formula, so none was compared.", "Er is calculated as trivalent, with its 4f electrons held in the core, so their moment and levels are left out. Its PAW file is pslibrary's, regenerated with an added f projector that was set by agreement with VASP.", "The gap in r²SCAN+rVV10 is usually too narrow, but the 4f levels that are left out, above all Pr's and Tb's, can really lie inside a wide gap, and make the real one narrower still."], "structure": {"cell": {"a": 3.978, "c": 21.777}, "sites": [["K", "3a", 0, 0, 0], ["Er", "3b", 0, 0, 0.5], ["S", "6c", 0, 0, 0.2341]], "relaxed_in": "r²SCAN+rVV10", "before_relaxation": {"source": "a measured one from the Crystallography Open Database", "space_group": "R-3m", "cell": {"a": 3.993, "c": 21.866}, "sites": [["K", "3a", 0, 0, 0], ["Er", "3b", 0, 0, 0.5], ["S", "6c", 0, 0, 0.2341]]}}, "values": {"formation_energy_eV_per_atom": -2.202, "energy_above_hull_meV_per_atom": 0, "band_gap_eV": 2.66, "gap_is_direct": false, "least_direct_gap_eV": 3.42, "density_g_per_cm3": 4.52, "volume_Å3_per_atom": 24.86, "magnetic_order_without_4f_moments": "none", "dimensions_of_bonding": 3, "is_polar": false, "nearest_neighbours_Å": {"Er–S": 2.73, "K–S": 3.15}, "neighbours": {"K": "6 S at 3.15 Å [KS₆ octahedron, angles 78 to 102°]", "Er": "6 S at 2.73 Å [ErS₆ octahedron, angles 86 to 94°]", "S": "3 Er at 2.73 Å and 3 K at 3.15 Å"}, "shortest_distances_of_other_pairs_Å": {"K–K": 3.98, "Er–Er": 3.98}, "lowest_mixture_of_other_formulas": [{"formula": "K3Er7S12", "space_group": "Pmn2_1", "share_of_atoms": 0.786, "formation_energy_eV_per_atom": -2.289, "structure_is_from": "the Materials Project"}, {"formula": "K2S", "space_group": "Fm-3m", "share_of_atoms": 0.214, "formation_energy_eV_per_atom": -1.27, "structure_is_from": "the Materials Project"}], "energy_above_that_mixture_meV_per_atom": -132}, "measured": ["Measured at 296 K: a = 3.993 Å and c = 21.866 Å (Havlák et al., Acta Crystallographica C, 2015; COD 2020014). The relaxed volume is 1.1% smaller. In the measured cell, the relaxed fractional coordinates put every atom within 0.01 Å of its measured place.", "Measured: volume 25.17 Å³/atom (296 K, diffraction)."], "notes_on_the_results": {"notes": ["The formation energy is relative to bcc K, hcp Er (with weak ferromagnetic 5d moments in r²SCAN+rVV10; another order or stacking of that metal may lie slightly lower) and orthorhombic S₈.", "The relaxed crystal is itself among the listed phases, one from the Materials Project, and the Materials Project or the COD lists a sample in its space group.", "Formation energies here have false steps from one lanthanide to the next. The energy above the hull mostly cancels these steps. These calculations overstate the lanthanides' contraction. In our r²SCAN tests against measured cells, insulators' volumes were typically 2% too large with Pr or Nd and 1 to 2% too small with Dy to Tm, against 0.5% too large with Y, La or Lu.", "No moments survive from a start with parallel spins.", "The band gap is indirect, from Γ to the zone-boundary point k = (0, 0.5, 1). The least direct gap lies at the zone-boundary point k = (0, 0.5, 1). Here k is in the reciprocal axes of the conventional cell."]}, "run_times": {"relaxation_and_ground_state": ["Our DFT code, r²SCAN+rVV10 single point, 2 runs (4 atoms): 6 s (108 k-points, spin-polarised) and 6 s (400 k-points) on 4 vCPUs (AMD EPYC).", "Our DFT code, r²SCAN+rVV10 relaxation (4 atoms, 108 k-points, 5 steps): 7 s on 4 vCPUs (AMD EPYC).", "Our DFT code, r²SCAN+rVV10 single point with band energies, 2 runs (4 atoms, 108 k-points): 4 s (bands at 37 k-points) and 8 s (bands at 80 k-points) on 4 vCPUs (AMD EPYC).", "Together these used 2.1 vCPU-minutes."]}}